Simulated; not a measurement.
{"formula": "K2NbSi6O15", "space_group": "P-1", "property": "refractive index and optical absorption", "method": {"name": "r²SCAN by independent particles, moved to HSE06's gap, without excitons, local fields, phonons or spin–orbit coupling", "program": "dft", "known_error": "We have no test on magnets, and in our tests on 54 other crystals with direct gaps over 1.2 eV, it missed the refractive index measured below the gap by 3% on average."}, "notes": ["The onsets share the error of HSE06's gap. In our one test on a magnet of a 4d or 5d metal HSE06's gap was about 2 eV wider than the measured one, and in 44 magnetic insulators of 3d metals it missed by 0.7 eV on average.", "Coordinates of k are in the reciprocal axes of the conventional cell.", "The remaining notes are on the crystal's structure and ground state.", "r²SCAN can choose the wrong magnetic order, or give one to a crystal that really has none."], "caution": "Some of these results are doubtful; see the notes after them.", "values": {"refractive_index_at_long_wavelengths": 1.59, "electronic_permittivity": 2.54, "refractive_index_at_589_nm": 1.61, "refractive_index_at_589_nm_by_polarisation": {"at 11° from a": 1.6, "at 39° from b": 1.61, "at 54° from b": 1.62}, "birefringence_at_long_wavelengths": 0.016, "birefringence_at_589_nm": 0.016, "abbe_number": null, "onset_of_direct_absorption_at_1_per_μm_eV": 6.26, "onset_above_band_gap_eV": 3.87, "onset_of_direct_absorption_at_10_per_μm_eV": 6.5, "direct_absorption_at_589_nm_per_μm": 0, "efficiency_of_an_ideal_solar_cell_0.5_μm_thick_by_direct_absorption_percent": 1.4}, "structure": {"cell": {"a": 6.961, "b": 7.339, "c": 7.608, "alpha": 100.22, "beta": 105.14, "gamma": 112.51}, "sites": [["K", "2i", 0.2943, 0.7192, 0.8198], ["Nb", "1a", 0, 0, 0], ["Si", "2i", 0.1512, 0.8329, 0.3659], ["Si", "2i", 0.3036, 0.1894, 0.742], ["Si", "2i", 0.3198, 0.5017, 0.3179], ["O", "1h", 0.5, 0.5, 0.5], ["O", "2i", 0.1136, 0.2628, 0.6593], ["O", "2i", 0.1253, 0.275, 0.1951], ["O", "2i", 0.1901, 0.9036, 0.1874], ["O", "2i", 0.2109, 0.6434, 0.3972], ["O", "2i", 0.2776, 0.102, 0.9164], ["O", "2i", 0.2952, 0.0169, 0.5697], ["O", "2i", 0.4543, 0.6069, 0.1872]], "relaxed_in": "r²SCAN", "starting_structure": "a guess, made by putting other elements into another crystal's structure, and relaxing or resizing it with learned potentials"}, "ground_state": {"method": "r²SCAN", "program": "dft", "energy_above_hull_meV_per_atom": 0, "magnetic_order": "ferromagnetic", "kind_of_order_is_decided_in_this_method": false}, "notes_on_the_results": {"notes": ["Every transition is moved up by 1.41 eV, which makes the least direct gap 2.39 eV, as in HSE06. That is also its band gap, to within 0.02 eV.", "The transition across r²SCAN's least direct gap, at the zone-boundary point k = (0.5, −0.5, 0), is forbidden or nearly so: its Kane energy 2|p|²/m is under 0.01 eV. No transition at that point up to 3.0 eV higher has a mean Kane energy of 1 eV.", "Direct absorption that is under 1 per μm, but can still matter in a thick piece, begins at the least direct gap of 2.39 eV.", "Some polarisation reaches 1 per μm at 2.46 eV, but from 2.49 to 6.20 eV none does, and only at 6.55 eV do they all. The first polarisation lies at 5° from a and the last at 23° from b, 79° apart. In between, the strongest absorption falls back to 0.00 per μm, at 2.80 eV.", "Up to 9 eV, the mean ε₂, smoothed by 0.1 eV, has a peak of 1.5 at 7.0 eV.", "The mean index doesn't rise from 656 nm to 486, where it is 1.61 and 1.61, so it has no Abbe number.", "Sunlight (AM1.5G) offers 7.7 mA/cm² above the band gap of 2.38 eV, of which a film 500 nm thick on a mirror, with no reflection at its front, absorbs 0.7. With only the radiative loss of a perfect absorber with that gap, a film's efficiency would be 1.4%. That is as uncertain as the absorption near the edge.", "The shift exceeds the gap that it corrects, so the strength of the absorption near the edge is uncertain. Where that absorption is strong, the index is uncertain too, even at long wavelengths. In a magnet one shift for all transitions is crude, and those within an ion's own shell, which colour many such crystals, are missing.", "A weaker band lies below the main absorption, and the onset at 1 per μm may be either's.", "The remaining notes are on the crystal's structure and ground state.", "The magnetic order is undecided, since the lowest states are too close to rank with confidence.", "Without a U, the gap in r²SCAN of a compound with moments on an open d shell can be several times too narrow."]}, "run_times": {"this_property": ["HSE06 single point with band energies (24 atoms, 3×3×3 k-mesh, bands at 7 k-points, spin-polarised): 40 s on 16 vCPUs (Intel Xeon).", "r²SCAN single point with independent-particle optics (24 atoms, 150 k-points, 149 bands, k·p interpolation between the k-points, spin-polarised): 1.8 min on 16 vCPUs (Intel Xeon).", "r²SCAN single point with independent-particle optics (24 atoms, 150 k-points, 1 k-point for the optics, 36 empty bands, spin-polarised): 91 s on 16 vCPUs (Intel Xeon).", "Together these used 64 vCPU-minutes."]}}